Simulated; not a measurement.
{"formula": "La5Ga4", "space_group": "C2/m", "property": "relaxed structure and formation energy", "method": {"name": "r²SCAN", "program": "dft", "known_error": "On alloys and other crystals with few anions or none in our tests, it missed measured formation enthalpies by 0.05 eV per atom and volumes by 1.5% on average. Its competing phases and elements may have used any of our builds. Put on one zero, their energies agreed within 0.13 meV per atom in nine of ten, but about one magnetic run in fifty ended in another state."}, "notes": ["The hull is built from a list of measured and predicted phases of these elements, in the same method. Most of those were relaxed by a learned potential and then loosely by DFT, which in a few left the potential's cell as it was.", "The states at the Fermi level are averaged over about 0.1 eV.", "A label such as La1 counts that element's sites, in the structure's order.", "The formation energy is relative to double hcp La and α-Ga.", "Our list of phases has no other structure of this formula, so none was compared."], "values": {"formation_energy_eV_per_atom": -0.603, "energy_above_hull_meV_per_atom": 28, "cohesive_energy_eV_per_atom": 4.05, "band_gap_eV": 0.0, "states_at_fermi_level_per_eV_per_atom": 0.75, "unenhanced_sommerfeld_coefficient_mJ_per_K2_per_mol_of_atoms": 1.77, "density_g_per_cm3": 6.28, "volume_Å3_per_atom": 28.61, "magnetic_order": "none", "dimensions_of_bonding": 3, "is_polar": false, "nearest_neighbours_Å": {"Ga–Ga": 2.61, "La–Ga": 3.16}, "neighbours": {"La1": "4 Ga at 3.20 Å and 8 La (4 at 3.56, 2 at 3.90 and 2 at 3.99 Å)", "La2": "7 Ga (2 at 3.29, 3 at 3.32 and 2 at 3.34 Å) and 6 La at 3.66 to 4.09 Å", "La3": "6 Ga at 3.16 to 3.42 Å and 4 La (2 at 3.56, 1 at 3.66 and 1 at 3.90 Å)", "Ga1": "2 Ga at 2.61 and 2.64 Å (109° apart) and 7 La at 3.16 to 3.34 Å", "Ga2": "1 Ga at 2.61 Å and 8 La at 3.20 to 3.42 Å"}, "lowest_mixture_of_other_formulas": [{"formula": "LaGa", "space_group": "Cmcm", "share_of_atoms": 0.556, "formation_energy_eV_per_atom": -0.69, "structure_is_from": "the Materials Project"}, {"formula": "La5Ga3", "space_group": "P4/ncc", "share_of_atoms": 0.444, "formation_energy_eV_per_atom": -0.557, "structure_is_from": "the Materials Project"}], "energy_above_that_mixture_meV_per_atom": 28}, "structure": {"cell": {"a": 11.287, "b": 4.745, "c": 10.74, "beta": 116.43}, "sites": [["La", "2a", 0, 0, 0], ["La", "4i", 0.1117, 0, 0.4089], ["La", "4i", 0.242, 0, 0.8305], ["Ga", "4i", 0.3923, 0, 0.3802], ["Ga", "4i", 0.459, 0, 0.1765]], "relaxed_in": "r²SCAN", "before_relaxation": {"source": "a calculated one from the Alexandria database", "space_group": "C2/m", "cell": {"a": 11.324, "b": 4.742, "c": 10.709, "beta": 115.88}, "sites": [["La", "2a", 0, 0, 0], ["La", "4i", 0.1112, 0, 0.4064], ["La", "4i", 0.2395, 0, 0.8299], ["Ga", "4i", 0.3909, 0, 0.3814], ["Ga", "4i", 0.4601, 0, 0.1746]]}}, "notes_on_the_results": {"notes": ["DFT reaches this structure both by itself and after a learned potential has taken the relaxation's first steps. No distortion of lower symmetry was looked for, except any that an order of spins or orbitals brings, so the crystal may be unstable against one.", "No lower state came from starting with parallel or opposed spins."]}, "run_times": {"relaxation_and_ground_state": ["The learned potential PET-MAD, first guess at the structure, which DFT may not use (9 atoms): 15 s on 4 vCPUs (Intel Xeon).", "r²SCAN single point, 3 runs (9 atoms): from 12 s (128 k-points, light settings) to 38 s (50 k-points, spin-polarised) on 4 vCPUs (AMD EPYC), summing to 81 s.", "r²SCAN single point, 10 runs: from 13 s (9 atoms, 128 k-points, spin-polarised, light settings) to 29 s (18 atoms, 64 k-points, spin-polarised, light settings) on 16 vCPUs (AMD EPYC), summing to 3.0 min.", "r²SCAN relaxation, 2 runs (9 atoms): 9 s (64 k-points, 4 steps) and 20 s (192 k-points, 8 steps) on 16 vCPUs (AMD EPYC).", "r²SCAN single point with band energies (9 atoms, 200 k-points, bands at 278 k-points): 27 s on 16 vCPUs (AMD EPYC).", "Together these used 69 vCPU-minutes."]}}